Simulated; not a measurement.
{"formula": "Cs2HgS2", "space_group": "Pbam", "property": "electric field gradients and quadrupole couplings", "method": {"name": "r²SCAN+rVV10", "program": "dft", "known_error": "These runs use's own PAW data, which differ from the ground state's."}, "notes": ["The gradients are for atoms at rest. Vzz is the tensor's principal value of largest size. A coupling is the size of eQVzz/h, for the isotope's tabulated quadrupole moment Q (Stone, IAEA, INDC(NDS)-0833, 2021).", "Spin–orbit coupling is left out, which can move the gradients at and beside Hg. In our tests it moved some heavy elements' by next to nothing, and Bi's in Bi₂Se₃ by over half.", "We haven't compared a gradient at Hg with measurement, so the known error doesn't cover it.", "The remaining notes are on the crystal's structure and ground state.", "The gap in r²SCAN+rVV10 is typically 20 to 30% too narrow, by our tests."], "structure": {"cell": {"a": 7.926, "b": 10.108, "c": 4.529}, "sites": [["Cs", "4g", 0.1044, 0.3325, 0], ["Hg", "2b", 0, 0, 0.5], ["S", "4h", 0.2336, 0.5925, 0.5]], "relaxed_in": "r²SCAN+rVV10", "starting_structure": "a guess, made by putting other elements into another crystal's structure, and relaxing or resizing it with learned potentials"}, "values": {"sites": {"Cs": {"Vzz_1e21_V_per_m2": 8.05, "asymmetry": 0.2, "isotope": "133Cs", "quadrupole_coupling_size_MHz": 0.667, "highest_NQR_line_MHz": 0.142}, "Hg": {"Vzz_1e21_V_per_m2": -79.2, "asymmetry": 0.0, "Vzz_axis": "towards a neighbouring S", "isotope": "201Hg", "quadrupole_coupling_size_MHz": 741, "highest_NQR_line_MHz": 371}, "S": {"Vzz_1e21_V_per_m2": 16.1, "asymmetry": 0.02, "isotope": "33S", "quadrupole_coupling_size_MHz": 27.0, "highest_NQR_line_MHz": 13.5}}}, "ground_state": {"method": "r²SCAN+rVV10", "program": "dft", "energy_above_hull_meV_per_atom": 0, "magnetic_order": "none"}, "notes_on_the_results": {"notes": ["Among the atoms of Hg, Vzz lies along 2 different directions."]}, "run_times": {"this_property": ["r²SCAN+rVV10 single point with electric field gradients (10 atoms, 108 k-points): 36 s on 4 vCPUs (Intel Xeon)."]}}